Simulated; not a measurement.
{"formula": "ScCrRh14", "space_group": "P4/mmm", "property": "electric field gradients and quadrupole couplings", "method": {"name": "r²SCAN", "program": "dft", "known_error": "In our tests on 74 crystals, none a known magnet or with a U, 83 quadrupole couplings lay typically 10% from the measured ones, but small ones can be far off, and in four salts with nearly degenerate d orbitals Fe's Mössbauer splittings were mostly 1.6 to 3 times too large."}, "notes": ["The gradients are for atoms at rest. Vzz is the tensor's principal value of largest size. A coupling is the size of eQVzz/h, for the isotope's tabulated quadrupole moment Q (Stone, IAEA, INDC(NDS)-0833, 2021). A site's number counts its element's sites in the structure's order.", "The gradients are those of the magnetic state, whose order, uneven filling of the orbitals or slight distortion can give a site a gradient or an asymmetry that the structure's symmetry forbids. Where it makes a site's atoms differ, the largest is given. An NQR line leaves out the hyperfine field of that order, which would split it.", "The remaining notes are on the crystal's structure and ground state.", "r²SCAN puts the magnetic metals Cr, Fe and Co too low in energy beside many of their compounds, so one that has been made can seem unstable, most of all where that element is among its competing phases.", "r²SCAN can give a metal moments that are too large, or that the real one lacks, and can choose the wrong order."], "caution": "Some of these results are doubtful; see the notes after them.", "structure": {"cell": {"a": 5.39, "c": 7.689}, "sites": [["Sc", "1a", 0, 0, 0], ["Cr", "1c", 0.5, 0.5, 0], ["Rh", "1b", 0, 0, 0.5], ["Rh", "1d", 0.5, 0.5, 0.5], ["Rh", "2e", 0, 0.5, 0.5], ["Rh", "2f", 0, 0.5, 0], ["Rh", "8r", 0.2528, 0.2528, 0.2542]], "relaxed_in": "r²SCAN", "starting_structure": "a calculated one from the Alexandria database"}, "values": {"sites": {"Sc": {"Vzz_1e21_V_per_m2": -0.17, "asymmetry": 0.0, "Vzz_axis": "along c", "isotope": "45Sc", "quadrupole_coupling_size_MHz": 0.889, "highest_NQR_line_MHz": 0.19}, "Cr": {"Vzz_1e21_V_per_m2": null}, "Rh1": {"Vzz_1e21_V_per_m2": null}, "Rh2": {"Vzz_1e21_V_per_m2": null}, "Rh3": {"Vzz_1e21_V_per_m2": 0.89, "asymmetry": 0.68}, "Rh4": {"Vzz_1e21_V_per_m2": -3.13, "asymmetry": 0.09}, "Rh5": {"Vzz_1e21_V_per_m2": -0.89, "asymmetry": 0.85}}}, "ground_state": {"method": "r²SCAN", "program": "dft", "energy_above_hull_meV_per_atom": 40, "magnetic_order": "antiferromagnetic"}, "notes_on_the_results": {"notes": ["In 10²¹ V/m², Vzz comes out as −0.11 (asymmetry 0.00) at Cr, −1.25 (asymmetry 0.00) at Rh1 and +0.98 (asymmetry 0.00) at Rh2. That isn't given as a value, since it changes much with the k-points.", "At Sc, a coarser mesh of k-points changes the gradient by 6%.", "At Rh3, Rh4 and Rh5, a coarser mesh of k-points may change the gradient by up to a quarter, or by 0.04 × 10²¹ V/m² where it is small.", "Where the asymmetry is near 1, Vzz's sign and axis say little."]}, "run_times": {"this_property": ["r²SCAN single point with electric field gradients, 2 runs (32 atoms, spin-polarised): 98 s (128 k-points) and 2.5 min (256 k-points) on 16 vCPUs (Intel Xeon)."]}}